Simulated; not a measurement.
{"formula": "CaSe", "space_group": "Fm-3m", "property": "doping limits", "method": {"name": "r²SCAN+rVV10 supercells of the charged native defects, at one k-point, corrected for their size, and set against HSE06's band edges", "program": "VASP 6.6.1, with our DFT code for the band edges and the permittivity, and pydefect 0.10.1 for the correction", "known_error": "Where two crystals' limits differed by 0.75 eV or more, the one with the lower value had reached the higher measured carrier density in 26 of 26 p-type pairs, mostly against three oxides, and 36 of 47 n-type ones, and in wide gaps the limits can be too hopeful by 0.7 eV or more."}, "notes": ["A limit is the Fermi level at which the first of these native defects costs nothing, and says nothing of whether a dopant dissolves or is shallow.", "The remaining notes are on the crystal's structure and ground state.", "The gap in r²SCAN+rVV10 is typically 20 to 30% too narrow, by our tests."], "structure": {"cell": {"a": 5.908}, "sites": [["Ca", "4a", 0, 0, 0], ["Se", "4b", 0.5, 0.5, 0.5]], "relaxed_in": "r²SCAN+rVV10", "starting_structure": "a measured one from the Crystallography Open Database"}, "values": {"host_band_gap_eV": 2.97, "p_type_limit_above_valence_band_eV": -0.66, "n_type_limit_below_conduction_band_eV": -1.3, "growth_for_these_limits": "the best for each doping"}, "ground_state": {"method": "r²SCAN+rVV10", "program": "our DFT code", "energy_above_hull_meV_per_atom": 0, "magnetic_order": "none"}, "notes_on_the_results": {"notes": ["The limits are from vacancies of Ca and Se; interstitial Ca and Se; the antisites Se on Ca and Ca on Se. Net charges are in brackets, with any spin. With its electrons paired, each is taken at its usual charges, or, if it has none, at growing charges of both signs, up to one that is too great for it, and beyond 4 only as far as its ions' full charges lead. Unpaired electrons are tried where one of those states has a level for them. A listed state needn't be the defect's stable one anywhere in the gap, and at a high charge may include carriers that the host traps beside it. The supercell has 54 atoms, and its images lie 12.5 Å apart. There, at one mean-value k-point, away from Γ, VASP relaxed 30 defect structures with PBEsol, and then, with r²SCAN+rVV10, each defect's best at each charge that it held. A relaxation stops, often at its first step in the second functional, once it is predicted to gain under 4 meV more in the first or 8 meV in the second, and that gain is counted. One that runs out of steps may have up to 50 meV left. The size correction (after Kumagai and Oba) uses a static permittivity of 10.8.", "Aligned by the mean electrostatic potential, HSE06's valence-band top lies 0.29 eV below r²SCAN+rVV10's, and its conduction-band bottom 0.22 eV above r²SCAN+rVV10's, whose gap is 2.45 eV with the supercell's settings. The chemical potentials are bounded by the crystal's competing phases, calculated in our DFT code with r²SCAN+rVV10 at 0 K. Any lower form of its own formula is ignored.", "p-type limit: −0.66 eV, counted from the valence-band top into the gap, and so inside the band. Only with the Fermi level there would Se on Ca (2+) and the Se vacancy (2+) cost nothing. This is in the growth that favours p-type doping most, with chemical potentials, counted from the elements at 0 K, of −4.30 eV for Ca and −0.37 eV for Se.", "In that growth, with the Fermi level at the valence-band top, the formation energies, in the order in which the donors would pin it, are 1.33 eV for Se on Ca (2+), 1.33 eV for the Se vacancy (2+), 6.12 eV for Ca on Se (4+), 3.50 eV for interstitial Ca (2+), 1.96 eV for Se on Ca (+, spin 1/2), 6.14 eV for Ca on Se (3+, spin 1/2), 2.52 eV for the Se vacancy (+, spin 1/2), 7.41 eV for Ca on Se (2+) and 9.83 eV for Ca on Se (+, spin 1/2). Se on Ca (2+) has 6 Se at 2.72 Å, where Ca had 6 Se at 2.95 Å.", "n-type limit: −1.30 eV, counted from the conduction-band bottom into the gap, and so inside the band. Only with the Fermi level there would the Ca vacancy (2−) cost nothing. This is in the growth that favours n-type doping most, with chemical potentials, counted from the elements at 0 K, of 0.00 eV for Ca and −4.67 eV for Se, in equilibrium with elemental Ca.", "In that growth, with the Fermi level at the conduction-band bottom, the formation energies, in the order in which the acceptors would pin it, are 2.61 eV for the Ca vacancy (2−), 10.35 eV for Se on Ca (4−), 9.42 eV for Se on Ca (3−, spin 1/2), 7.29 eV for interstitial Se (2−), 8.55 eV for Se on Ca (2−), 7.38 eV for interstitial Se (−, spin 1/2) and 9.94 eV for Se on Ca (−, spin 1/2). Where a defect costs more at a greater charge, by these energies it never takes that charge with the Fermi level in the gap. Around the Ca vacancy (2−), its 6 nearest Se (at first 2.95 Å away) move about 0.1 Å outwards.", "HSE06 often falls short in a gap this wide. DD-RSH-CAM, a hybrid whose exact exchange follows the crystal's screening in r²SCAN, puts the band edges 3.6 eV apart, by our DFT code and without spin–orbit coupling. With its edges in place of HSE06's, the same defects would give a p-type limit of −0.37 eV and an n-type limit of −0.96 eV. In our tests on four oxides and nitrides, published n-type limits lay within about 0.2 eV of DD-RSH-CAM's, and three p-type ones between the two hybrids'.", "Se on Ca (4+) and Se on Ca (3+) are left out, since each doesn't hold that charge here, and takes electrons from the valence band or from distant atoms. The Se vacancy (2−), the Se vacancy (−), Ca on Se (2−) and Ca on Se (−) are left out, since each doesn't hold that charge here, and gives electrons to the conduction band or to distant atoms. Whether a defect holds a charge was tested only in PBEsol or r²SCAN, so a state that is left out might be held with the Fermi level between r²SCAN's band edge and HSE06's. Both limits lie beyond r²SCAN's own band edges, so such a state could pin the Fermi level sooner. Far inside a band, a charge state that wasn't calculated can form first. So may one that the defect doesn't hold at the band's edge. Such a limit can therefore be too hopeful, by up to about 1 eV."]}, "run_times": {"this_property": ["Our DFT code, r²SCAN single point, 2 runs (2 atoms): 4 s (6×6×6 k-mesh) and 4 s (9×9×9 k-mesh) on 4 vCPUs (AMD EPYC).", "Our DFT code, r²SCAN single point with band energies, 2 runs (2 atoms, 6×6×6 k-mesh): 4 s (bands at 46 k-points) and 4 s (bands at 6 k-points) on 4 vCPUs (AMD EPYC).", "Our DFT code, HSE06 single point (2 atoms, 6×6×6 k-mesh): 4 s on 16 vCPUs (AMD EPYC).", "Our DFT code, r²SCAN single point with band energies (2 atoms, 7×7×7 k-mesh, bands at 4 k-points): 4 s on 4 vCPUs (AMD EPYC).", "Our DFT code, r²SCAN DFPT Γ-point phonons, permittivity and Born charges with their ground state (2 atoms, 6×6×6 k-mesh, further k-points of its own for the field's response): 11 s on 4 vCPUs (AMD EPYC).", "pydefect, finite-size charge corrections, 46 runs: 2 to 4 s each on 4 vCPUs (AMD EPYC), summing to 1.9 min.", "Our DFT code, r²SCAN DFPT permittivity and Born charges with their ground state (2 atoms, 6×6×6 k-mesh, further k-points of its own for the field's response): 8 s on 4 vCPUs (AMD EPYC).", "Our DFT code, RPA@r²SCAN dielectric matrix at one q-point with its ground state (2 atoms, 2×2×2 k-mesh, 463 empty bands, 150 eV screening cutoff): 4 s on 4 vCPUs (AMD EPYC).", "Our DFT code, DD-RSH-CAM single point (2 atoms, 6×6×6 k-mesh): 7 s on 16 vCPUs (AMD EPYC).", "Its runs, timed or not, include those on the perfect crystal, and any on an element, but not those behind its hull of competing phases."]}}